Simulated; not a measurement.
{"formula": "Dy2O2(SO4)", "space_group": "C2/c", "property": "electric field gradients and quadrupole couplings", "method": {"name": "r²SCAN", "program": "our DFT code", "known_error": "In our tests on 74 crystals, 83 quadrupole couplings of various elements lay typically 10% from the measured ones, and within 25% four times in five, though small ones can be far off."}, "notes": ["The gradients are for atoms at rest. Vzz is the tensor's principal value of largest size. A coupling is the size of eQVzz/h, for the isotope's tabulated quadrupole moment Q (Stone, IAEA, INDC(NDS)-0833, 2021). A site's number counts its element's sites in the structure's order.", "Any hyperfine field from the 4f moments of Dy is left out.", "The remaining notes are on the crystal's structure and ground state.", "Dy is calculated as trivalent, with its 4f electrons held in the core, so their moment and levels are left out. Its PAW file is pslibrary's, regenerated with an added f projector that was set by agreement with VASP.", "The gap in r²SCAN is usually too narrow, but the 4f levels that are left out, above all Pr's and Tb's, can really lie inside a wide gap, and make the real one narrower still."], "caution": "Some of these results are doubtful; see the notes after them.", "structure": {"cell": {"a": 13.353, "b": 4.142, "c": 7.99, "beta": 107.94}, "sites": [["Dy", "8f", 0.1713, 0.0094, 0.0846], ["S", "4e", 0, 0.4449, 0.25], ["O", "8f", 0.0004, 0.2321, 0.4002], ["O", "8f", 0.0951, 0.3545, 0.7982], ["O", "8f", 0.2452, 0.481, 0.6229]], "relaxed_in": "r²SCAN", "starting_structure": "a calculated one from the Open Quantum Materials Database"}, "values": {"sites": {"Dy": {"Vzz_1e21_V_per_m2": null}, "S": {"Vzz_1e21_V_per_m2": 1.12, "asymmetry": 0.22, "isotope": "33S", "quadrupole_coupling_size_MHz": 1.87, "highest_NQR_line_MHz": 0.943}, "O1": {"Vzz_1e21_V_per_m2": 13.2, "asymmetry": 0.39, "Vzz_axis": "towards a neighbouring S", "isotope": "17O", "quadrupole_coupling_size_MHz": 8.15, "highest_NQR_line_MHz": 2.38}, "O2": {"Vzz_1e21_V_per_m2": 12.9, "asymmetry": 0.09, "Vzz_axis": "towards a neighbouring S", "isotope": "17O", "quadrupole_coupling_size_MHz": 7.97, "highest_NQR_line_MHz": 2.39}, "O3": {"Vzz_1e21_V_per_m2": -1.61, "asymmetry": 0.86, "Vzz_axis": "at 32° to its shortest bond (to Dy)", "isotope": "17O", "quadrupole_coupling_size_MHz": 0.998, "highest_NQR_line_MHz": 0.27}}}, "ground_state": {"method": "r²SCAN", "program": "our DFT code", "energy_above_hull_meV_per_atom": 0, "magnetic_order_without_4f_moments": "none"}, "notes_on_the_results": {"notes": ["In 10²¹ V/m², Vzz comes out as +12.5 (asymmetry 0.23) at Dy. That isn't given as a value, since the 4f electrons are frozen as a round shell, which leaves out their own gradient.", "By Löwdin's projections, O1's p orbital along the axis of Vzz holds 1.44 electrons, and the two across it 1.78 each on average; O2's p orbital along the axis of Vzz holds 1.44 electrons, and the two across it 1.77 each on average; O3's p orbital along the axis of Vzz holds 1.69 electrons, and the two across it 1.65 each on average. These counts move charge from anions to cations, so they compare only between sites with like neighbours, and to about 0.03 electron. In our tests such counts followed large changes of a gradient, but not always those of about 10%.", "Where the asymmetry is near 1, Vzz's sign and axis say little."]}, "run_times": {"this_property": ["Our DFT code, r²SCAN single point with electric field gradients (18 atoms, 200 k-points): 8 s on 16 vCPUs (AMD EPYC).", "Our DFT code, r²SCAN single point (18 atoms, 200 k-points): 9 s on 16 vCPUs (AMD EPYC).", "Together these used 4.5 vCPU-minutes."]}}